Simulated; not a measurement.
{"formula": "Hf4C2O", "space_group": "C2/m", "property": "optical response and colour of a metal", "method": {"name": "r²SCAN", "program": "dft", "known_error": "In our tests on 21 metals, its reflectance near 633 nm missed the measured one by 4 percentage points in the median, but by 19 to 28 in copper, TiN and AuAl₂, and in an earlier test by 38 in VN."}, "notes": ["The spectrum is that of independent particles, without local fields or spin–orbit coupling. The free electrons' damping isn't calculated, but taken as 0.1 eV. The transitions between bands are smeared by 0.1 eV, and their lifetimes, which would smooth peaks and dips, are left out.", "A reflectance is a flat surface's at normal incidence, and the colour is that of its mirror reflection in daylight. They and ε are means over polarisations. The film is free-standing and has that mean ε, and the sunlight is AM1.5G. The sphere is far smaller than the wavelength, and a value for a range is a mean over photon energy.", "The lowest plasmon is taken as the first energy at which ε₁ rises through zero with an ε₂ under 2, or under 5 if that zero is sharp. The strongest peak of energy loss can lie far higher. Over 8 eV ε₁ often grazes zero, so the plasmon can be many eV wide, and another zero could have counted. Its energy hasn't been tested against measurement."], "values": {"unscreened_plasma_energy_of_free_electrons_eV": 3.44, "least_unscreened_plasma_energy_over_polarisations_eV": 2.6, "polarisation_of_plasmon_and_onset": "in the direction in which the crystal conducts best", "lowest_plasmon_eV": 16.53, "interband_onset_eV": null, "reflectance_percent": {"450 nm": 38, "550 nm": 46, "633 nm": 47, "650 nm": 47}, "permittivity_at_633_nm": {"ε1": 3.9, "ε2": 16}, "interband_ε2": {"0.5 eV": 23, "0.75 eV": 25, "1 eV": 20, "1.25 eV": 16, "1.5 eV": 17, "2 eV": 16, "3 eV": 11, "5 eV": 9.4}, "colour_CIELAB": {"L*": 73, "a*": 0, "b*": 7, "C*": 7}, "sunlight_absorbed_by_an_opaque_piece_percent": 53, "daylight_through_a_10_nm_film_percent": 32, "width_of_hyperbolic_range_eV": 0.0, "absorption_of_a_small_sphere_in_water_um2_per_um3": {"400 to 700 nm": 16, "700 to 1350 nm": 6.3}, "mean_interband_ε2_from_800_to_2500_nm": 20}, "structure": {"cell": {"a": 12.072, "b": 3.23, "c": 5.612, "beta": 117.38}, "sites": [["Hf", "4i", 0.1303, 0, 0.8033], ["Hf", "4i", 0.3681, 0, 0.7047], ["C", "4i", 0.2568, 0, 0.2577], ["O", "2a", 0, 0, 0]], "relaxed_in": "r²SCAN", "starting_structure": "a calculated one from the Alexandria database"}, "ground_state": {"method": "r²SCAN", "program": "dft", "energy_above_hull_meV_per_atom": 77, "magnetic_order": "none"}, "notes_on_the_results": {"notes": ["The free electrons' plasma energy is 3.44 eV (3.9 at 14° from c, 3.7 along b and 2.6 at 13° from a). The plasmon is given for light polarised in the direction in which the crystal conducts best. That polarisation's ε₁ first rises through zero at 1.13 eV, but with an ε₂ of 16 that is too damped to count as a plasmon. The lowest zero that is sharp, or has little loss, is the plasmon at 16.53 eV.", "Up to 8 eV, the mean ε₂ of the transitions between bands has a local peak of 25 at 0.7 eV. For light polarised in the direction in which the crystal conducts best, the ε₂ of the transitions between bands is already over 1 at 0.3 eV, the lowest energy that is looked at, so no onset is given. A clear window, in which it stays under 1 just above the plasmon, is looked for only where the plasmon lies under 5 eV.", "At 633 nm, depending on the polarisation, the reflectance runs from 43 to 52%, a contrast of 10 points by the unrounded values.", "The absorption of a small sphere of it in water has no strong, clear peak between 0.5 and 5 eV, but rises to 37 μm² per μm³ by 5 eV. The sphere's plasmon needs ε₁ near −3.5 and a small ε₂.", "From 5.04 eV to 5.94 eV, ε₁ is negative for one polarisation and positive for another, and that is the widest of several such stretches. But to count as hyperbolic it has to be larger in size than ε₂ in both, and no such range is 0.05 eV wide. Within that stretch it comes nearest at 5.60 eV, where ε is −0.94 + 7.7i at 8° from c and 2.6 + 9.4i nearly perpendicular to the bc plane."]}, "run_times": {"this_property": ["r²SCAN single point with independent-particle optics (7 atoms, 648 k-points, 51 empty bands): 59 min on 4 vCPUs (AMD EPYC)."]}}